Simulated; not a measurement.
{"material": "amorphous SiO₂/largely crystalline HfO₂ with an oxide layer of 75% Ge and 25% Nb", "family": "dipole layers between amorphous silica and largely crystalline hafnia", "design": {"dopant": "Nb", "codopant": "Ge", "share": 75}, "added_cations_1e14_per_cm2": {"Ge": 5.44, "Nb": 1.81}, "method": "Learned potentials made this structure. NEP89 quenched the two films, and PET-MAD relaxed them, and then, with every mass set to 25 u, melted the middle of the stack at 5000 K, held it at 3200 K for 4.5 ps, cooled it to 1400 K in 9 ps and then to 100 K, and relaxed it. r²SCAN at 500 eV (PAW, Γ point, dipole correction) then relaxed it for up to 12 steps, towards 0.12 eV/Å. Atoms tagged 0 stayed where the potentials put them, and those tagged 2 moved as one body. The undoped stacks' and crystalline oxides' values were calculated beforehand in the DFT code, with the same PAW files. A threshold shift is the vacuum step of a blank, which is the same stack with a layer of HfO₂, less this stack's.", "check_against_measurements": "This method missed its check: for six elements, differences between mean shifts were 0.32 V off, where 0.25 was allowed and predicting no change gives 0.44. That supports a large change's direction, and not its size. The other quantities are unchecked. No measured shift was compared for Ge. No measured shift was compared for Nb.", "limits": "There is no silicon channel, gate metal or fixed charge, and the layer was put at the interface by hand. The potentials have no explicit long-range electrostatics. PET-MAD's energies favour large dipoles more than r²SCAN's do, so it probably exaggerates differences between layers. The slab's free faces can set its gap. The melt's height is fixed by an assumed volume for each oxide, which the added thickness mostly repeats.", "note": "This is one small glass. Its step scatters from glass to glass by 0.6 to 1.2 V, depending on the layer, so only the mean of many is a prediction. A state's shares are as the DFT code divides it among the atoms, and another division would give other shares.", "zero_of_the_shifts": "The blank only adds HfO₂ to HfO₂, which should shift nothing, yet its vacuum step lies 0.26 ± 0.05 V from that of the stack with no layer, for an unknown cause. So the zero of these shifts is unsure by about that much, and those from the blank were mostly more negative than the measured ones. This layer's mean shift is negative from the blank and positive from the stack with no layer, so the calculation doesn't show which way it moves a threshold.", "threshold_shift_of_all_cells_V": {"mean": -0.084, "standard_error": 0.078, "cells": 128, "mean_from_the_stack_with_no_layer": 0.18}, "r2SCAN": {"vacuum_step_hafnia_less_silica_eV": -1.302, "slab_gap_eV": 3.337, "highest_filled_state_shares": {"O": 0.95, "Si": 0.0, "Hf": 0.05, "Ge": 0.0, "Nb": 0.0}, "lowest_empty_state_shares": {"O": 0.31, "Si": 0.03, "Hf": 0.0, "Ge": 0.02, "Nb": 0.64}, "threshold_shift_V": 0.276, "largest_force_left_eV_per_angstrom": 0.094, "dopants": {"Ge": {"effective_coordination_number": 4.08, "oxygen_bond_angstrom": 1.772, "share_of_its_oxygens_on_Si": 0.36, "share_of_its_oxygens_on_Hf": 0.45}, "Nb": {"effective_coordination_number": 4.41, "oxygen_bond_angstrom": 1.914, "share_of_its_oxygens_on_Si": 0.44, "share_of_its_oxygens_on_Hf": 0.11}}, "Si_O_Si_bridges": 41, "oxygens_on_one_Si": 14, "O_O_bonds": 0}, "structure_from_the_learned_potentials": {"cell_angstrom": [10.5, 10.5, 29.0], "elements": "O Si O Si O O O O O O Si O Si O O O O Si O Si O O O Si O O Si O O O O Si Si Si O O Si O Si O O O O O O O Si Si Si O Si O Si Si O Si O O O O Si O Si Si O O O O O O Si O O Hf O O O O O O O Hf O O Hf O O Hf Hf Hf Hf O O O O O Hf O O O O O Hf O Hf Hf Hf O Hf O Hf Hf O O O Hf O Hf Hf O O O O Hf O O O O O O Hf O O Hf O O Hf O O Hf Hf O O O O Ge Ge O Ge Ge O O O Ge O Ge O Nb O O O O O O O O Nb O O", "tags": "1000110001011011010110111001100111110001110011100010011110000100000001001121121222111222111222112121122121211221121121122122122221122211211222111111111111111111111111111", "positions_angstrom": [[1.388, 2.775, 10.338], [8.499, 0.38, 6.328], [6.005, 5.307, 7.921], [9.253, 5.872, 6.863], [4.708, 5.394, 12.27], [4.483, 4.592, 9.74], [2.183, 1.842, 8.109], [8.112, 10.235, 7.771], [0.698, 2.908, 6.189], [6.273, 8.927, 9.042], [9.8, 2.844, 7.036], [9.576, 5.612, 10.947], [0.976, 1.688, 9.209], [5.594, 0.103, 7.302], [2.883, 2.96, 12.591], [6.78, 3.439, 9.967], [1.512, 9.627, 7.778], [6.533, 8.142, 10.408], [10.091, 1.973, 8.372], [9.388, 6.869, 9.836], [6.782, 10.301, 14.155], [7.318, 10.379, 5.316], [6.697, 0.976, 9.617], [3.898, 2.187, 13.593], [6.478, 9.288, 11.563], [7.854, 5.862, 6.031], [1.434, 7.113, 6.014], [1.224, 10.495, 20.058], [2.792, 8.53, 9.718], [1.994, 0.681, 5.748], [9.397, 4.352, 7.402], [1.804, 7.792, 10.788], [0.577, 10.37, 11.591], [1.427, 2.708, 11.953], [0.776, 6.481, 12.95], [2.63, 8.026, 18.594], [5.011, 2.874, 6.113], [5.503, 6.865, 5.813], [4.252, 7.87, 5.821], [8.06, 7.586, 10.419], [7.875, 9.526, 16.435], [0.751, 0.295, 10.029], [9.069, 6.907, 8.127], [4.816, 9.271, 5.105], [0.354, 7.559, 10.057], [5.39, 7.008, 10.455], [6.387, 10.127, 15.786], [2.5, 8.381, 8.169], [2.096, 2.129, 6.504], [8.59, 2.023, 6.306], [4.297, 5.855, 10.79], [5.71, 4.23, 5.532], [5.738, 3.947, 8.797], [10.214, 5.306, 12.441], [9.212, 5.251, 13.737], [7.252, 2.039, 10.674], [0.438, 3.864, 12.457], [1.685, 7.072, 7.634], [0.053, 6.23, 5.895], [9.991, 10.393, 6.022], [1.025, 9.971, 6.248], [2.746, 6.44, 10.99], [6.66, 10.376, 8.484], [6.28, 5.552, 6.32], [3.852, 8.416, 7.288], [5.303, 1.534, 5.231], [3.381, 3.003, 6.079], [5.571, 2.79, 7.658], [1.128, 8.597, 5.419], [1.01, 1.202, 12.451], [5.718, 0.02, 5.679], [2.946, 6.941, 5.328], [7.869, 7.639, 19.488], [6.089, 5.398, 16.567], [6.391, 9.181, 22.075], [7.886, 2.469, 19.253], [0.875, 6.071, 15.951], [6.388, 3.934, 22.076], [10.003, 2.887, 18.149], [8.141, 3.608, 23.887], [8.14, 8.859, 23.888], [4.638, 5.048, 22.37], [10.241, 8.211, 18.935], [1.099, 5.691, 20.274], [10.01, 1.551, 19.712], [9.889, 9.182, 22.072], [1.147, 1.166, 23.835], [8.139, 10.297, 22.362], [2.804, 1.454, 19.649], [2.98, 6.259, 19.66], [9.749, 6.441, 19.789], [9.892, 1.208, 21.881], [4.641, 1.166, 23.834], [2.887, 3.935, 22.077], [6.712, 5.408, 14.611], [4.732, 7.705, 20.076], [4.641, 10.296, 22.363], [2.5, 5.247, 18.07], [1.138, 3.606, 23.895], [4.717, 8.565, 13.243], [3.069, 0.006, 18.076], [6.39, 6.458, 21.885], [2.889, 7.712, 23.466], [9.53, 10.183, 12.085], [2.889, 2.459, 23.462], [6.304, 6.27, 19.726], [9.89, 2.462, 23.463], [0.226, 3.594, 15.593], [4.156, 2.178, 16.839], [1.135, 8.859, 23.889], [1.14, 5.046, 22.369], [8.386, 9.352, 18.649], [4.744, 2.154, 18.949], [2.892, 1.212, 21.875], [8.236, 0.076, 20.233], [1.206, 9.45, 18.227], [4.635, 3.606, 23.89], [4.544, 8.983, 18.649], [1.027, 4.121, 17.378], [9.893, 3.931, 22.076], [8.133, 1.169, 23.832], [0.45, 9.106, 16.316], [1.146, 6.418, 23.839], [1.138, 10.298, 22.361], [5.562, 6.963, 17.799], [2.894, 6.462, 21.882], [2.888, 9.186, 22.08], [9.889, 6.458, 21.885], [8.142, 6.418, 23.84], [3.328, 1.858, 15.056], [6.302, 1.183, 19.738], [6.388, 1.208, 21.876], [4.641, 8.856, 23.888], [6.391, 7.71, 23.467], [2.347, 2.528, 17.727], [8.162, 5.26, 20.34], [9.89, 7.714, 23.464], [6.914, 4.828, 18.32], [4.555, 10.464, 20.241], [6.388, 2.461, 23.46], [8.142, 5.048, 22.367], [4.64, 6.415, 23.844], [4.391, 6.219, 15.008], [9.926, 0.169, 18.2], [1.198, 2.528, 20.093], [9.461, 9.516, 15.463], [8.467, 3.886, 18.173], [9.745, 5.257, 18.156], [9.17, 3.946, 14.933], [5.241, 4.997, 13.822], [4.625, 5.149, 20.23], [2.509, 8.22, 14.891], [6.399, 9.999, 18.531], [4.219, 7.973, 14.777], [9.382, 0.496, 14.633], [5.56, 10.081, 12.802], [8.051, 4.08, 16.343], [8.484, 1.085, 12.968], [5.127, 3.249, 13.813], [5.818, 0.983, 16.383], [6.696, 1.358, 12.125], [1.461, 9.001, 11.876], [9.542, 8.057, 14.516], [5.184, 8.968, 15.962], [8.503, 2.693, 13.875], [4.291, 0.767, 12.86], [0.828, 7.308, 14.719], [4.836, 3.962, 16.549], [8.778, 2.063, 11.214]]}, "structure_after_r2SCAN": {"cell_angstrom": [10.5, 10.5, 29.0], "elements": "O Si O Si O O O O O O Si O Si O O O O Si O Si O O O Si O O Si O O O O Si Si Si O O Si O Si O O O O O O O Si Si Si O Si O Si Si O Si O O O O Si O Si Si O O O O O O Si O O Hf O O O O O O O Hf O O Hf O O Hf Hf Hf Hf O O O O O Hf O O O O O Hf O Hf Hf Hf O Hf O Hf Hf O O O Hf O Hf Hf O O O O Hf O O O O O O Hf O O Hf O O Hf O O Hf Hf O O O O Ge Ge O Ge Ge O O O Ge O Ge O Nb O O O O O O O O Nb O O", "tags": "1000110001011011010110111001100111110001110011100010011110000100000001001121121222111222111222112121122121211221121121122122122221122211211222111111111111111111111111111", "positions_angstrom": [[1.34, 2.753, 10.315], [8.499, 0.38, 6.328], [6.005, 5.307, 7.921], [9.253, 5.872, 6.863], [4.646, 5.351, 12.171], [4.432, 4.56, 9.669], [2.183, 1.842, 8.109], [8.112, 10.235, 7.771], [0.698, 2.908, 6.189], [6.278, 8.915, 9.014], [9.8, 2.844, 7.036], [9.552, 5.541, 10.84], [0.968, 1.66, 9.192], [5.594, 0.103, 7.302], [2.799, 2.91, 12.523], [6.758, 3.464, 9.983], [1.512, 9.627, 7.778], [6.498, 8.085, 10.356], [10.091, 1.973, 8.372], [9.359, 6.844, 9.809], [6.626, 10.218, 14.068], [7.318, 10.379, 5.316], [6.65, 1.007, 9.569], [3.827, 2.05, 13.43], [6.452, 9.21, 11.531], [7.854, 5.862, 6.031], [1.434, 7.113, 6.014], [1.049, 10.274, 19.832], [2.755, 8.532, 9.724], [1.994, 0.681, 5.748], [9.397, 4.352, 7.402], [1.753, 7.772, 10.772], [0.509, 10.328, 11.553], [1.336, 2.657, 11.921], [0.706, 6.419, 12.822], [2.462, 7.83, 18.382], [5.011, 2.874, 6.113], [5.503, 6.865, 5.813], [4.252, 7.87, 5.821], [8.011, 7.508, 10.402], [7.73, 9.337, 16.263], [0.734, 0.265, 10.003], [9.069, 6.907, 8.127], [4.816, 9.271, 5.105], [0.302, 7.564, 10.045], [5.328, 6.98, 10.368], [6.246, 9.991, 15.692], [2.5, 8.381, 8.169], [2.096, 2.129, 6.504], [8.59, 2.023, 6.306], [4.234, 5.828, 10.704], [5.71, 4.23, 5.532], [5.738, 3.947, 8.797], [10.141, 5.244, 12.348], [9.11, 5.198, 13.615], [7.202, 2.038, 10.65], [0.345, 3.801, 12.42], [1.685, 7.072, 7.634], [0.053, 6.23, 5.895], [9.991, 10.393, 6.022], [1.025, 9.971, 6.248], [2.688, 6.407, 10.913], [6.66, 10.376, 8.484], [6.28, 5.552, 6.32], [3.852, 8.416, 7.288], [5.303, 1.534, 5.231], [3.381, 3.003, 6.079], [5.571, 2.79, 7.658], [1.128, 8.597, 5.419], [0.911, 1.159, 12.425], [5.718, 0.02, 5.679], [2.946, 6.941, 5.328], [7.726, 7.417, 19.324], [5.954, 5.196, 16.383], [6.213, 8.948, 21.838], [7.702, 2.228, 19.041], [0.663, 5.97, 15.794], [6.211, 3.701, 21.84], [9.833, 2.744, 18.025], [7.964, 3.375, 23.651], [7.963, 8.626, 23.652], [4.461, 4.815, 22.133], [10.084, 8.006, 18.694], [0.928, 5.454, 20.019], [9.822, 1.331, 19.501], [9.712, 8.949, 21.835], [0.97, 0.933, 23.598], [7.962, 10.064, 22.125], [2.624, 1.25, 19.444], [2.815, 6.054, 19.428], [9.586, 6.246, 19.563], [9.715, 0.974, 21.644], [4.464, 0.933, 23.598], [2.71, 3.702, 21.84], [6.642, 5.226, 14.449], [4.558, 7.485, 19.844], [4.464, 10.063, 22.126], [2.369, 5.076, 17.816], [0.96, 3.373, 23.658], [4.579, 8.465, 13.123], [2.903, -0.184, 17.838], [6.212, 6.225, 21.649], [2.712, 7.479, 23.23], [9.455, 10.118, 11.998], [2.712, 2.226, 23.225], [6.134, 6.062, 19.508], [9.713, 2.228, 23.226], [0.074, 3.468, 15.436], [3.994, 2.014, 16.683], [0.958, 8.626, 23.652], [0.962, 4.813, 22.133], [8.235, 9.12, 18.451], [4.567, 1.962, 18.775], [2.715, 0.979, 21.638], [8.069, -0.153, 20.01], [1.062, 9.257, 18.009], [4.458, 3.373, 23.654], [4.378, 8.768, 18.415], [0.851, 3.957, 17.215], [9.716, 3.698, 21.839], [7.955, 0.936, 23.596], [0.304, 8.941, 16.088], [0.968, 6.185, 23.602], [0.961, 10.065, 22.125], [5.453, 6.785, 17.588], [2.717, 6.229, 21.646], [2.711, 8.953, 21.843], [9.712, 6.225, 21.648], [7.964, 6.185, 23.604], [3.27, 1.639, 14.872], [6.123, 0.946, 19.505], [6.211, 0.975, 21.64], [4.464, 8.622, 23.652], [6.213, 7.477, 23.23], [2.172, 2.352, 17.542], [8.021, 4.994, 20.085], [9.713, 7.481, 23.228], [6.68, 4.57, 18.153], [4.383, 10.24, 20.006], [6.21, 2.228, 23.223], [7.964, 4.815, 22.131], [4.463, 6.182, 23.608], [4.325, 6.074, 14.864], [9.755, -0.031, 17.976], [1.017, 2.295, 19.905], [9.298, 9.388, 15.276], [8.282, 3.716, 18.041], [9.545, 5.108, 17.914], [9.02, 3.878, 14.796], [5.16, 4.832, 13.684], [4.451, 4.937, 19.998], [2.411, 8.064, 14.812], [6.241, 9.756, 18.316], [4.113, 7.818, 14.649], [9.259, 0.422, 14.56], [5.441, 9.97, 12.704], [7.894, 3.933, 16.199], [8.384, 1.005, 12.886], [5.075, 3.089, 13.616], [5.706, 0.849, 16.308], [6.615, 1.314, 12.049], [1.408, 8.974, 11.868], [9.384, 7.962, 14.291], [5.041, 8.837, 15.843], [8.352, 2.616, 13.772], [4.185, 0.667, 12.613], [0.69, 7.233, 14.599], [4.659, 3.788, 16.309], [8.728, 2.015, 11.167]]}, "run_times": ["melt and quench of 2 cells with the learned potential PET-MAD, 64 runs (169 atoms): 3,325 to 6,371 s each on 4 vCPUs (AMD EPYC, Intel Xeon).", "r²SCAN relaxation, 128 runs (169 atoms): 109 to 1,990 s each on 16 vCPUs (AMD EPYC, Intel Xeon).", "HSE06 single point, 4 runs (169 atoms): 419 to 728 s each on 16 vCPUs (AMD EPYC, Intel Xeon)."]}